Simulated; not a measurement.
{"property": "capture of carriers at a defect's level", "host": "wurtzite AlN", "formula": "AlN", "space_group": "P6_3mc", "defect": "Sn on a site of Al", "symbol": "Sn_Al", "level": "(0/-1)", "series": ["Capture at the levels of Sn_Al in wurtzite AlN", "Capture at the (0/-1) level of Sn_Al in wurtzite AlN, alone and with a neighbouring defect", "Capture at the (0/-1) level of defects on a site of Al in wurtzite AlN", "Capture at the (0/-1) level of Sn on a cation's site, in several hosts"], "method": "Every value is calculated by DFT, and not measured, in our plane-wave PAW DFT code. Each is under its method's name: the screened hybrid HSE06; DD-r²SCAN, which is r²SCAN with a share of 1/ε∞ = 0.236 of unscreened exact exchange; the middle-range hybrid HISS; or plain r²SCAN, whose gap is too narrow. The cell has 160 sites, on r²SCAN's lattice, with one mean-value k-point and smooth cutoffs centred on 480 eV (HSE06 and HISS) and 510 eV (DD-r²SCAN and r²SCAN). Each charge's start came from a search of many sites, shapes and spins in r²SCAN and HSE06, on an earlier build. HSE06 relaxed those starts. To find two states that a downhill path joins, one charge's structure is then given the other charge and relaxed. Each method relaxed both states at those spins, and followed each along the line through the minima, with closed shells kept unpolarised. Lower electronic states were searched for at both minima's structures, and not at the other points. The points take a looser SCF tolerance than the default, which moved a test's energy by under 0.2 meV. Where the carrier leaves its orbital on the defect, the difference of the two curves is extended as a straight line. Levels have Kumagai and Oba's correction (Phys. Rev. B 89, 195205), and count from that method's own band edges. The ions beyond the cell are added, as a second vibration that a point charge displaces, to the relaxation energies, Huang–Rhys factors, light, barriers and cross-sections. Cross-sections follow Alkauskas, Yan and Van de Walle (Phys. Rev. B 90, 075202), on each method's anharmonic curves. All take HSE06's electron–phonon coupling with the bands within 26 meV of the edge, uncorrected for the cell's charge, and a point charge's Sommerfeld factor at HSE06's harmonic mean mass. That analysis is by our own code. There is no spin–orbit coupling, dispersion term, vibrational entropy or narrowing of the gap by vibrations.", "lab_check": {"result": "This kind missed most of the marks that were set before it was compared with measurements. Only its levels passed. The figures are HSE06's, mostly for Si, Ge and GaN, and no gate oxide or silicon nitride was checked.", "levels": "Passed in HSE06 and DD-r²SCAN, and missed in the other two. 55 of 57 were found, and missed by 0.13 eV on average (10% of the gap), and by up to 0.67. DD-r²SCAN's missed by 0.13, HISS's by 0.18 and r²SCAN's by 0.28. Differences within a host missed by 0.14 eV, which is 90% of their mean size, though those over 0.2 eV had the right sign in 93% of pairs. The only three in oxides (Ga₂O₃ and ZnO) were all about 0.4 eV too shallow (34 to 71% of their depth). HSE06's gaps of GaN and AlN are 8% too narrow, and the other hybrids' 5 to 16% too wide. Oxides' gaps may be further off.", "relaxation_energies": "Missed. 20 were too large by 0.17 eV on average (53% of the measured mean), as an offset and not a factor, and the other hybrids' were larger still. In GaN about 0.07 eV of that comes from how the measured ones are defined. Changes within a host were good to 28%, and those over 0.1 eV had the right sign in 96% of pairs. Ten phonon energies were 37% too low, largely as they leave out the ions beyond the cell.", "light": "Missed. All 16 energies were too low, by 0.45 eV on average (17%; DD-r²SCAN's missed by 12% and HISS's by 11%) and by up to 1.3 in ZnO, though changes over 0.2 eV within a host all had the right sign. Ten widths in GaN were within 11% on average, but their order was unreliable.", "cross_sections": "Missed badly. 30 of 44 got a value. The 16 that release under three times their relaxation energy were off by a median factor of 10, and by up to 10⁵. The other 14 were off by a median factor of about 6,000, and by up to 10¹⁰ or more, nearly all too low, as were all 7 at attractive centres.", "barriers": "Missed. The cross-sections' own had a value for only 11, which missed by 0.02 eV on average, or as much as their size. Of the 16 classical barriers on the curves, 8 were under 0.1 eV, and the rest were 0.12 to 2.3 eV. So a high barrier or a small cross-section here doesn't show that the real capture is slow."}, "known_error": "A random sample, of 69 levels of 25 defects, was repeated in HSE06 in a cell about twice as large, at one k-point. In gaps over 2 eV the levels moved by 0.3% of the gap on average, the relaxation energies by 1.5% of their mean and the barriers by 5% of theirs. In narrower gaps those were 1.3%, 7% and 27%, the last mostly in a few cases. Cross-sections typically moved under twofold, but at worst by over 10⁵ (in Ge). By the later, fuller set of those repeats, about one in nine distances between the minima, and one in seven Huang–Rhys factors, moved by 10% or more. Searching 26 crossings in all coordinates changed their barriers by about 20% of their mean, and lowered 5 by over 0.1 eV. In a small cell, VASP's HSE06 repeated 172 sums of the two relaxation energies to 0.3% of their mean in the wider gaps, and to 0.5% in the narrower. In one more it ended in another electronic state, and was 55% higher. A barrier that rests on an extended curve is rough. Searching 61 defects again, with three times the random moves, found a lower state at 7 of their 183 stable charges (4%).", "definitions": "Q is the mass-weighted distance along the straight line from the higher charge's minimum (x = 0) to the lower's (x = 1). A charge's relaxation energy is its energy at the other's structure above its own minimum. Its phonon energy is from the cell's curvature along Q about that minimum, and its Huang–Rhys factor counts the phonons in its relaxation. A barrier on the curves is the least classical energy at which the two states meet, with the carrier at its band's edge. Tunnelling or a crossing off the line can make a real activation energy far lower, and a repulsive centre's field adds to it. Marcus's is (released − λ)²/4λ, for the mean relaxation energy λ, where the two are within twofold. A capture is inverted if it releases more than the final charge's relaxation energy. Light's energies are vertical ones, between the level and that band's edge. They're given where they lie in the gap and both charges keep the carrier on the defect, and don't show that it glows. A width is at half height, for a Gaussian. It takes one vibration along the line for all those in the cell, and so is narrower than they would give wherever soft and stiff ones both take part. A cross-section is for direct capture by many phonons alone, into one final structure, and is the coefficient over √(3kT/m), with the density-of-states mass. It leaves out capture through excited or hydrogen-like states, other vibrations, Auger capture and light, so a real one can be far larger. The carrier is taken to be in its band, though many oxides trap holes by themselves. A host's atom between the sites, with an empty site beside it, has sometimes just swung aside by about 1 Å, with its bonds whole. A small v is a vacancy.", "notes_with_values_in_HSE06_unless_they_name_another_method": ["Some of these results are doubtful; see the notes after them."], "band_gap_eV": {"HSE06": 5.59, "DD-r²SCAN": 6.65, "HISS": 6.62, "r²SCAN": 4.91}, "level_above_valence_band_eV": {"HSE06": 4.33, "DD-r²SCAN": 4.93, "HISS": 4.89, "r²SCAN": 3.81}, "distance_between_the_minima_u½Å": {"HSE06": 3.56, "DD-r²SCAN": 3.75, "HISS": 3.81, "r²SCAN": 3.47}, "longest_move_of_an_atom_Å": {"HSE06": 0.61, "DD-r²SCAN": 0.64, "HISS": 0.65, "r²SCAN": 0.59}, "part_of_each_relaxation_energy_from_ions_beyond_the_cell_eV": 0.2, "states": [{"charge": 0, "net_spin_μB": 1, "structure_in_HSE06": "One Sn lies on a 4-fold site of Al, with 4 N at 2.10 to 2.16 Å.", "relaxation_energy_eV": {"HSE06": 1.27, "DD-r²SCAN": 1.34, "HISS": 1.4, "r²SCAN": 1.22}, "phonon_energy_meV": {"HSE06": 34, "DD-r²SCAN": 36, "HISS": 37, "r²SCAN": 34}, "Huang_Rhys_factor": {"HSE06": 33.0, "DD-r²SCAN": 33.0, "HISS": 34.0, "r²SCAN": 32.0}}, {"charge": -1, "net_spin_μB": 0, "structure_in_HSE06": "One Sn lies on a 4-fold site of Al, with 4 N at 2.15 to 2.70 Å. Of the host's other atoms, these have drawn together: Al–N from 3.08 to 1.97 Å.", "relaxation_energy_eV": {"HSE06": 1.35, "DD-r²SCAN": 1.47, "HISS": 1.58, "r²SCAN": 1.26}, "phonon_energy_meV": {"HSE06": 49, "DD-r²SCAN": 50, "HISS": 52, "r²SCAN": 47}, "Huang_Rhys_factor": {"HSE06": 25.0, "DD-r²SCAN": 27.0, "HISS": 28.0, "r²SCAN": 24.0}}], "electron_capture": {"reaction": "Sn_Al(0) + e⁻ → Sn_Al(-1)", "centre": "neutral", "energy_released_eV": {"HSE06": 1.26, "DD-r²SCAN": 1.72, "HISS": 1.73, "r²SCAN": 1.1}, "barrier_on_the_curves_eV": {"HSE06": 0.0, "DD-r²SCAN": 0.04, "HISS": 0.01, "r²SCAN": 0.01}, "Marcus's_barrier_eV": {"HSE06": 0.0, "DD-r²SCAN": 0.02, "HISS": 0.01, "r²SCAN": 0.0}, "emitted_light_eV": {"DD-r²SCAN": 0.24, "HISS": 0.15}, "absorbed_light_that_frees_the_carrier_eV": {"HSE06": 2.54, "DD-r²SCAN": 3.06, "HISS": 3.13, "r²SCAN": 2.32}, "doubts_on_the_cross_section": "A value over 1.4e-13 cm² passes what s-wave scattering allows at 300 K, so it only shows that the capture is very fast.", "direct_multiphonon_cross_section_at_300_K_cm²": {"HSE06": 2.3e-13, "DD-r²SCAN": 1.1e-13, "HISS": 1.8e-13, "r²SCAN": 1.8e-13}, "its_range_among_the_hybrids_in_decades": 0.3, "in_HSE06": {"coupling_eV_per_u½Å": 0.11, "coupling_taken_at": "Sn_Al(-1)", "Sommerfeld_factor_at_300_K": 1.0, "coefficient_at_300_K_cm³_per_s": 4.9e-06, "cross_section_cm²": {"150 K": 3.6e-13, "450 K": 1.7e-13}, "its_activation_energy_near_300_K_eV": -0.02}}, "hole_capture": {"reaction": "Sn_Al(-1) + h⁺ → Sn_Al(0)", "centre": "attractive", "energy_released_eV": {"HSE06": 4.33, "DD-r²SCAN": 4.93, "HISS": 4.89, "r²SCAN": 3.81}, "barrier_on_the_curves_eV": {"HSE06": "over 2.5", "DD-r²SCAN": "over 2.5", "HISS": "over 2.5", "r²SCAN": "over 2.5"}, "Marcus's_barrier_eV": {"HSE06": 1.73, "DD-r²SCAN": 2.2, "HISS": 1.93, "r²SCAN": 1.32}, "emitted_light_eV": {"HSE06": 3.06, "DD-r²SCAN": 3.59, "HISS": 3.49, "r²SCAN": 2.59}, "its_width_at_0_K_eV": {"HSE06": 0.51, "DD-r²SCAN": 0.51, "HISS": 0.52, "r²SCAN": 0.5}, "absorbed_light_that_frees_the_carrier_eV": {"DD-r²SCAN": 6.4, "HISS": 6.47}, "doubts_on_the_cross_section": "In HSE06 the capture releases over three times its relaxation energy, where one vibration gives far too little, and other routes usually take over. An attractive centre often captures much faster through its hydrogen-like states.", "direct_multiphonon_cross_section_at_300_K_cm²": {"HSE06": "under 1e-24", "DD-r²SCAN": "under 1e-24", "HISS": "under 1e-24", "r²SCAN": "under 1e-24"}, "in_HSE06": {"coupling_eV_per_u½Å": 0.034, "coupling_taken_at": "Sn_Al(0)", "Sommerfeld_factor_at_300_K": 16.0}}, "agreement_between_methods": {"the_level_lies": {"in the gap's upper half": "HSE06, DD-r²SCAN, HISS and r²SCAN"}, "the_lower_barrier_on_the_curves_is": {"the electron's": "HSE06, DD-r²SCAN, HISS and r²SCAN"}, "the_electron's_capture_is": {"not inverted": "HSE06 and r²SCAN", "inverted": "DD-r²SCAN and HISS"}, "the_hole's_capture_is": {"inverted": "HSE06, DD-r²SCAN, HISS and r²SCAN"}, "range_of_λ_among_the_hybrids_as_percent_of_its_mean": 13}, "atoms_in_HSE06": {"orbital_that_takes_the_carrier": "By Löwdin's projections at x = 0.5 and one k-point, which can make like atoms differ, it has 30% on Sn1 (mostly s), 22% on N4 (mostly p), 10% on N3 (mostly p), 10% on N2 (mostly p) and 5% on N1 (mostly p), and 4% on the half of the atoms that is furthest from the defect.", "bonds_and_near_distances_that_change_most_Å_from_0_to_-1": ["Al2–N4 2.771 → 1.973", "N4–Sn1 2.158 → 2.701", "Al2–N7 1.912 → 2.044", "Al1–N1 1.906 → 1.847", "Al2–N5 1.897 → 1.952", "Al2–N6 1.897 → 1.950"], "columns": "atom | place at x = 0, in Å from the defect's middle | move to x = 1, in Å | moments at x = 0 and 1, in μB | Bader charges likewise", "nearest_atoms": ["Sn1 | 0.00 0.00 0.00 | -0.12 -0.07 0.06 | 0.26 0.00 | 1.59 1.12", "N1 | -1.73 -1.00 -0.66 | -0.11 -0.06 -0.13 | 0.01 0.00 | -2.24 -2.29", "N2 | -0.19 1.97 -0.77 | 0.05 -0.06 -0.02 | 0.14 0.00 | -2.25 -2.29", "N3 | 1.61 -1.14 -0.78 | -0.03 0.08 -0.02 | 0.14 0.00 | -2.25 -2.29", "N4 | -0.18 -0.10 2.15 | 0.04 0.03 0.61 | 0.14 0.00 | -2.27 -2.48", "Al1 | -1.69 -0.97 -2.56 | -0.02 -0.01 -0.06 | 0.00 0.00 | 2.48 2.48", "N5 | -0.14 1.74 4.40 | 0.01 0.12 0.09 | 0.00 0.00 | -2.48 -2.48", "N6 | -1.73 -0.99 4.41 | -0.08 -0.05 0.08 | 0.01 0.00 | -2.49 -2.48", "Al2 | -0.15 -0.08 4.92 | 0.01 0.01 -0.18 | 0.01 0.00 | 2.49 2.50", "N7 | -0.14 -0.08 6.83 | 0.01 0.00 -0.05 | 0.00 0.00 | -2.48 -2.47"]}, "curves_in_HSE06": {"columns": "x | Q in u½Å | the cell's energy in eV above its own minimum, of Sn_Al(0) | of Sn_Al(-1). Brackets mark a point that the curve leaves out, as one charge's electrons are changing their state there or before it, and a dash one that wasn't obtained.", "points": ["-0.82 | -2.93 | 2.653 | 4.362", "-0.65 | -2.33 | 1.446 | 3.116", "-0.47 | -1.69 | 0.637 | 2.234", "-0.33 | -1.18 | 0.270 | 1.778", "0.00 | 0.00 | 0.000 | 1.153", "0.17 | 0.59 | 0.039 | 0.928", "0.33 | 1.19 | 0.133 | 0.704", "0.50 | 1.78 | 0.268 | 0.475", "0.67 | 2.37 | 0.451 | 0.255", "0.83 | 2.97 | 0.706 | 0.078", "1.00 | 3.56 | 1.075 | 0.000", "1.24 | 4.40 | 1.956 | 0.260", "1.34 | 4.79 | 2.605 | 0.643", "1.47 | 5.24 | 3.719 | 1.463", "1.59 | 5.65 | 5.165 | 2.677"]}, "host_crystal": {"primitive_cell_Å": ["3.1071 0.0000 0.0000", "-1.5536 2.6908 0.0000", "0.0000 0.0000 4.9789"], "supercell_matrix": [[-4, 0, 0], [1, -2, 2], [2, 5, 0]], "nearest_image_Å": 12.4, "means_over_directions_in_r²SCAN": {"optical_permittivity": 4.24, "static_permittivity": 8.23, "mean_longitudinal_optical_phonon_meV": 113}, "masses_of_one_band_and_valley_in_HSE06": {"electron": {"density_of_states": 0.3, "harmonic_mean": 0.3}, "hole": {"density_of_states": 1.6, "harmonic_mean": 0.64}}}, "notes_on_the_results": {"notes_with_values_in_HSE06_unless_they_name_another_method": ["Sn_Al(0) is never the lowest charge (a negative U), by at least 0.18 eV: +1 and -1 are equal at 4.51 eV from the valence band's edge.", "In HSE06, DD-r²SCAN and HISS an atom moves by over 0.6 Å, so one straight vibration describes the change only roughly."]}, "run_times": ["HSE06 relaxation and search for lower electronic states in our DFT code, 3 runs (160 atoms): 15 to 23 s each on one H200.", "HSE06 in our DFT code: both charges' relaxations, the points of both curves, and the searches for lower electronic states (160 atoms): 115 s on one H200.", "HSE06 relaxation of the perfect supercell, and band edges in the primitive cell, in our DFT code (160 atoms): 16 s on one H200.", "HSE06 electron–phonon couplings with the band edges in our DFT code (160 atoms): 71 s on one H200.", "DD-r²SCAN in our DFT code: both charges' relaxations, the points of both curves, and the searches for lower electronic states (160 atoms): 144 s on one H200.", "DD-r²SCAN relaxation of the perfect supercell, and band edges in the primitive cell, in our DFT code (160 atoms): 17 s on one H200.", "HISS in our DFT code: both charges' relaxations, the points of both curves, and the searches for lower electronic states (160 atoms): 159 s on one H200.", "HISS relaxation of the perfect supercell, and band edges in the primitive cell, in our DFT code (160 atoms): 34 s on one H200.", "r²SCAN in our DFT code: both charges' relaxations, the points of both curves, and the searches for lower electronic states (160 atoms): 317 s on 32 vCPUs (AMD EPYC).", "r²SCAN relaxation of the perfect supercell, and band edges in the primitive cell, in our DFT code (160 atoms): 12 s on one H200."]}